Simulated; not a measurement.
{"formula": "Sr2ZnS3", "space_group": "Pnma", "property": "point defect", "of": {"defect": "Zn vacancy"}, "method": {"name": "r²SCAN supercell at one k-point, searched from several starting structures in PBEsol, corrected for its size, and set against HSE06's band edges", "program": "VASP 6.6.1, with our DFT code for the band edges and the permittivity, and pydefect 0.10.1 for the correction", "known_error": "This sort of defect wasn't checked systematically, but donors' levels deeper than 0.1 eV were 0.4 eV from measured ones on average, and anion vacancies' 0.6 eV, and localised holes were up to 0.8 eV too deep; formation energies were 0.5 eV off for Schottky and Frenkel pairs, nearly all in halides, and a like calculation of neutral oxygen vacancies was 0.8 eV off."}, "notes": ["Charges from +2 to −2 were calculated, in a supercell of 96 atoms whose images lie 11.8 Å apart. There, at one mean-value k-point, away from Γ, VASP relaxed 27 defect structures with PBEsol, and then, with r²SCAN, the best at each charge that the defect held. A relaxation stops, often at its first step in the second functional, once it is predicted to gain under 4 meV more in the first or 8 meV in the second, and that gain is counted. One that runs out of steps may have up to 50 meV left. The size correction (after Kumagai and Oba) uses a static permittivity of 11.5 to 12.2 by axis.", "At a charge of 0 or above, the vacancy's holes can bond the anions around it in many ways. So further starting structures brought those anions together, or moved one towards the empty site. The most promising new structures, if any, were also relaxed in r²SCAN, and count where it finds them clearly lower. A still lower one isn't ruled out.", "The remaining notes are on the crystal's structure and ground state.", "The gap in r²SCAN is typically 20 to 30% too narrow, by our tests."], "caution": "Some of these results are doubtful; see the notes after them.", "structure": {"cell": {"a": 8.481, "b": 4.072, "c": 16.438}, "sites": [["Sr", "4c", 0.0804, 0.25, 0.2149], ["Sr", "4c", 0.2424, 0.25, 0.9579], ["Zn", "4c", 0.128, 0.25, 0.6338], ["S", "4c", 0.0061, 0.25, 0.4006], ["S", "4c", 0.1812, 0.25, 0.7737], ["S", "4c", 0.3737, 0.25, 0.5719]], "relaxed_in": "r²SCAN", "starting_structure": "a calculated one from the Materials Project"}, "values": {"host_band_gap_eV": 3.38, "stable_charges": [2, 0, -1, -2], "transition_levels": [{"charges": "+2/0", "above_valence_band_eV": 0.62, "below_conduction_band_eV": 2.76}, {"charges": "0/-1", "above_valence_band_eV": 1.16, "below_conduction_band_eV": 2.22}, {"charges": "-1/-2", "above_valence_band_eV": 1.18, "below_conduction_band_eV": 2.2, "kind": "hole localised at the defect"}], "formation_energy_with_fermi_level_at_valence_band_top_eV": {"+2": 0.05, "+1": 1.29, "0": 1.3, "-1": 2.45, "-2": 3.64}, "formation_energy_with_fermi_level_in_mid_gap_eV": 0.26, "growth_for_these_energies": {"favours_the_defect": "most", "chemical_potentials_from_elements_at_0_K_eV": {"Zn": -1.96}, "in_equilibrium_with": ["the phases into which the crystal would decompose, in its place", "elemental S", "solid ZnS from the Materials Project"]}, "opposite_growth": {"chemical_potentials_from_elements_at_0_K_eV": {"Zn": 0.0}, "in_equilibrium_with": ["the phases into which the crystal would decompose, in its place", "elemental Zn"], "adds_to_formation_energy_eV": 1.96}, "unpaired_electrons": {"+2": 0, "0": 0, "-1": 1, "-2": 0}, "capture_of_a_carrier": {"charge_before": -1, "captures": "electron", "zero_phonon_line_eV": 2.2, "relaxation_energy_eV": 0.62, "mean_phonon_energy_meV": 23, "huang_rhys_factor": 27.0, "classical_barrier_to_nonradiative_capture_eV": 1.02, "emission_peak_if_radiative_eV": 1.58, "emission_width_at_300_K_eV": 0.43}}, "ground_state": {"method": "r²SCAN", "program": "our DFT code", "energy_above_hull_meV_per_atom": 36, "magnetic_order": "none"}, "notes_on_the_results": {"notes": ["Aligned by the mean electrostatic potential, HSE06's valence-band top lies 0.43 eV below r²SCAN's, and its conduction-band bottom 0.16 eV above r²SCAN's, whose gap is 2.79 eV with the supercell's settings. Unless it is said below, a deep level stays put while those edges move, so its depth changes by that edge's shift.", "The level (+2/0) takes more than one electron at once (negative U), and there the charge +1 lies 0.61 eV higher. At the level (−1/−2) the hole is localised on a single S (one with 5 Sr neighbours). Its energy is taken from the orbital that it empties, in the distorted cell with that orbital filled, since r²SCAN would spread it out, and moves with the valence-band top from r²SCAN to HSE06.", "At a charge of −2, its 4 nearest S (at first 2.32 to 2.40 Å away) move about 0.15 Å outwards. At a charge of 0, its 4 nearest S (at first 2.32 to 2.40 Å away) move by up to 0.3 Å outwards and 0.8 Å inwards, and two S have formed a bond of 2.12 Å. At a charge of +2, one S atom nearby moves 2.0 Å, into the empty site, and then has 2 S at 2.07 Å. At a charge of −1 the defect has the localised hole. 63% of its orbital is on one S, with 16% on another S nearby. The first S's 5 bonds to Sr, of 2.87 to 3.02 Å, lengthen by between 0.06 and 0.31 Å. The S moves 0.21 Å relative to those neighbours.", "These energies put the crystal 36 meV per atom above its competing phases of other formulas, so it is taken as level with them, which narrows the chemical potentials' range or fixes them.", "At a charge of −1 the defect can capture an electron from the conduction-band bottom, which frees 2.20 eV. The atoms then move, by 3.4 amu^½ Å in mass-weighted distance, and give 0.62 eV to phonons, so the emission peaks at 1.58 eV. Of that relaxation, 0.17 eV is the correction for the cell's size, mostly for the ions' polarisation beyond it. The motion and its forces are only those within the cell. By the forces that set off that motion, the phonons' mean energy is 23 meV, and so the Huang–Rhys factor is 27. That makes the band 0.28 eV wide at half its height in the cold, and 0.43 eV at 300 K. The two states' parabolas cross 1.0 eV up, which is the classical barrier to capture without light. Any error in HSE06's gap passes into these energies. Stiff modes rule the phonons' mean energy, so the Huang–Rhys factor is a lower bound. In our tests in GaN, this method's emission peaks were 0.15 to 0.9 eV too low.", "With the Fermi level less than 1.56 eV below the conduction-band bottom its energy is below zero, so it would form until it had pushed the Fermi level back.", "The charge −1 is stable by only 0.01 eV, which is within this method's error, so it may not be stable at all. Only the nearest neighbours are listed, so longer bonds may be left out. HSE06 often makes so wide a gap too narrow, by a few tenths of an eV or, in the widest, by over 2 eV, so levels may lie further from one edge or both than is given, and one just inside the true gap may be missed. The edges' error also passes into the formation energies of charged states, and of those with a shallow or localised carrier."]}, "run_times": {"this_property": ["Our DFT code, r²SCAN single point (24 atoms, 16 k-points): 11 s on 4 vCPUs (AMD EPYC 9R45).", "Our DFT code, HSE06 single point (24 atoms, 24 k-points): 1.8 min on 32 vCPUs (AMD EPYC).", "Our DFT code, r²SCAN single point with band energies (24 atoms, 32 k-points, bands at 4 k-points): 33 s on 4 vCPUs (AMD EPYC).", "Our DFT code, r²SCAN DFPT Γ-point phonons, permittivity and Born charges with their ground state (24 atoms, 30 k-points, further k-points of its own for the field's response): 2.3 min on 16 vCPUs (AMD EPYC).", "pydefect, finite-size charge corrections, 30 runs: 2 to 5 s each on 4 vCPUs (Intel Xeon), summing to 82 s.", "Its runs, timed or not, include those on the perfect crystal, and any on an element, but not those behind its hull of competing phases."]}}